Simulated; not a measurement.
{"formula": "NaPtF5", "space_group": "C2/c", "property": "electric field gradients and quadrupole couplings", "method": {"name": "r²SCAN", "program": "dft", "known_error": "In our tests on 74 crystals, 83 quadrupole couplings of various elements lay typically 10% from the measured ones, and within 25% four times in five, though small ones can be far off."}, "notes": ["The gradients are for atoms at rest. Vzz is the tensor's principal value of largest size. A coupling is the size of eQVzz/h, for the isotope's tabulated quadrupole moment Q (Stone, IAEA, INDC(NDS)-0833, 2021). A site's number counts its element's sites in the structure's order.", "Spin–orbit coupling is left out, which can move the gradients at and beside Pt. In our tests it moved some heavy elements' by next to nothing, and Bi's in Bi₂Se₃ by over half."], "caution": "The crystal's structure or ground state is in some doubt; see the notes after the results.", "values": {"sites": {"Na": {"Vzz_1e21_V_per_m2": -0.77, "asymmetry": 0.28, "Vzz_axis": "towards a neighbouring F", "isotope": "23Na", "quadrupole_coupling_size_MHz": 1.94, "highest_NQR_line_MHz": 0.982}, "Pt": {"Vzz_1e21_V_per_m2": null}, "F1": {"Vzz_1e21_V_per_m2": 23.2, "asymmetry": 0.65}, "F2": {"Vzz_1e21_V_per_m2": 23.0, "asymmetry": 0.11}, "F3": {"Vzz_1e21_V_per_m2": 24.0, "asymmetry": 0.03}}}, "structure": {"cell": {"a": 8.796, "b": 6.696, "c": 7.392, "beta": 112.22}, "sites": [["Na", "4e", 0, 0.4769, 0.25], ["Pt", "4a", 0, 0, 0], ["F", "4e", 0, 0.1018, 0.25], ["F", "8f", 0.0429, 0.2799, 0.974], ["F", "8f", 0.2301, 0.0617, 0.6277]], "relaxed_in": "r²SCAN", "starting_structure": "a calculated one from the Alexandria database"}, "ground_state": {"method": "r²SCAN", "program": "dft", "energy_above_hull_meV_per_atom": 39, "magnetic_order": "none"}, "notes_on_the_results": {"notes": ["In 10²¹ V/m², Vzz comes out as +40.0 (asymmetry 0.41) at Pt. That isn't given as a value, since it's what is left of large parts that cancel, on which our codes have disagreed.", "The remaining notes are on the crystal's structure and ground state.", "In our tests on compounds of Rh, Ir, Pd, Pt or Au with oxygen or a halogen, so narrow a gap in r²SCAN was typically 45 to 65% narrower than HSE06's, which may itself be too wide."]}, "run_times": {"this_property": ["r²SCAN single point with electric field gradients (14 atoms, 192 k-points): 14 s on 4 vCPUs (Intel Xeon)."]}}